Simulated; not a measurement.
{"reaction": "GeH3(OMe) → GeH2 + MeOH", "what": "Reductive elimination of H–OMe from methoxygermane, in the gas", "ligands": {"OMe": "methoxo"}, "about": "Each species is calculated as one uncharged molecule in vacuum, in its lowest form found, whatever its form in a real solid, liquid or vapour. Molecules are chosen to fill series, and some have never been made.", "series": ["Reductive elimination of H–OMe from MH3(OMe), in the gas", "Reductive elimination of H–X from GeH3X, in the gas"], "method": {"program": "The DFT code, in Gaussian basis sets, with all electrons and scalar relativity (X2C).", "structures": "Shapes, conformers and spins were searched with the learned potential OrbMol-v2. The lowest few of each spin were then relaxed in PBE0-D3(BJ), which also gave the harmonic vibrations. That used x2c-TZVPPall on C and H, and the energies' basis on other atoms.", "energies": "Single points on those structures, each with a search for lower electronic states, in x2c-TZVPPall (quadruple zeta from K on) with added diffuse functions, and with no counterpoise correction. Open shells are unrestricted, and so is a singlet where that lowers it. Each species has the spin that is lowest in ωB97M-V, which is the main method. ωB97M(2) is a double hybrid.", "CCSD(T)": "On restricted Hartree–Fock orbitals, in x2c-TZVPPall, plus MP2's change on going to x2c-QZVPPall with added diffuse functions. Hf to Hg instead have cc-pwCVTZ-PP and cc-pwCVQZ-PP, with core potentials. The valence is correlated, with any shells just under it, and the rest is frozen. It isn't extrapolated to a complete basis.", "thermal_terms": "An ideal gas at 1 bar, of rigid rotors with PBE0-D3(BJ)'s unscaled harmonic vibrations. The entropy of modes under about 100 cm⁻¹ is damped by Grimme's formula. Only one conformer counts, so entropies and free energies of floppy molecules are rough. All the methods share these terms, and the spin–orbit shift.", "charges_and_bond_orders": "Intrinsic charges and spin populations come from the DFT code's own form of intrinsic atomic orbitals, and bond orders are Wiberg–Mayer indices in similar orbitals.", "spin_orbit_coupling": "Only degenerate radicals' first-order lowering is counted, from their PBE0 orbitals, or for a free atom from the DFT code's built-in PBE atom."}, "check_against_measurements": "This reaction counts as unchecked, as the check had too few cases like it. On 16 measured enthalpies of reductive elimination (of H2, CH4, SiH4 or a halogen, mostly from groups 13 and 14), ωB97M-V is off by a mean of 11 kJ/mol (3.7%), and passes the marks that were set beforehand.", "check_of_the_search": "Of 139 random reactions that were searched again, with 2.5 times the effort and other random starts, 0 of 263 species and 2 of 32 saddles came out over 4 kJ/mol lower. The largest fall in a barrier was 41 kJ/mol (13%). The reaction enthalpies moved by a mean of 0.1 kJ/mol (0.04%). That leaves out 1 whose repeat hadn't ended.", "products_less_reactants": {"enthalpy_at_298_K_kJ_per_mol": {"ωB97M-V": 163.1, "PBE0-D3(BJ)": 173.0, "r²SCAN-D4": 186.8, "ωB97M(2)": 176.2, "CCSD(T)": 169.7}, "agreement": "The 5 values agree on its sign. They span 24 kJ/mol, or 15% of ωB97M-V's.", "its_parts_kJ_per_mol": {"ωB97M-V electronic energy": 165.6, "spin–orbit shift": 0.0, "PBE0-D3(BJ) zero-point energy": -7.2, "heating to 298 K": 4.7}, "PBE0-D3(BJ)_entropy_at_298_K_J_per_mol_K": 151, "ωB97M-V_Gibbs_energy_at_1_bar_kJ_per_mol": {"298 K": 118, "500 K": 87, "700 K": 57}, "D3(BJ)_dispersion's_part_of_PBE0's_value_kJ_per_mol": 5.4}, "barrier": {"path": "One step, in the reactant's spin, in which a hydrogen moves from the centre to the ligand, which leaves. No other mechanism was searched, and one may be faster.", "search": "It's the lowest found in 16 tries with the learned potential OrbMol-v2, refined in PBE0-D3(BJ). It was followed downhill to both sides in PBE0-D3(BJ) too.", "check_against_measurements": "This reaction counts as unchecked, as the check had too few cases like it. A check on 9 measured activation energies (of β-hydride elimination from alkyls of B, Al and Ga, and of the decay of SiH4, Si2H6 and GeH4) missed its marks, as only 5 gave a saddle in PBE0. With ωB97M-V added for such saddles, 9 of the same cases give one, and ωB97M-V is off by a mean of 10 kJ/mol (6.3%), and most on Si2H6, whose saddle lies under its products. Its changes between like molecules are 83% off, and too few are clear for a verdict.", "from_the_separate_reactants_to_the_saddle_without_tunnelling": {"enthalpy_at_298_K_kJ_per_mol": {"ωB97M-V": 233.5, "PBE0-D3(BJ)": 223.4, "r²SCAN-D4": 214.1, "ωB97M(2)": 237.4, "CCSD(T)": 232.9}, "agreement": "The 5 values agree on its sign. They span 23 kJ/mol, or 10% of ωB97M-V's.", "its_parts_kJ_per_mol": {"ωB97M-V electronic energy": 241.6, "spin–orbit shift": 0.0, "PBE0-D3(BJ) zero-point energy": -7.8, "heating to 298 K": -0.3}, "PBE0-D3(BJ)_entropy_at_298_K_J_per_mol_K": 3, "ωB97M-V_Gibbs_energy_at_1_bar_kJ_per_mol": {"298 K": 232, "500 K": 232, "700 K": 231}, "D3(BJ)_dispersion's_part_of_PBE0's_value_kJ_per_mol": -0.2}, "saddle_in_PBE0-D3(BJ)": {"imaginary_wavenumber_cm⁻¹": 1469, "breaking": [{"bond": "Ge–H", "length_Å": 1.611, "order": 0.67}, {"bond": "Ge–O", "length_Å": 2.0, "order": 0.69}], "forming": [{"bond": "O–H", "length_Å": 1.379, "order": 0.27}], "moving_hydrogen's_intrinsic_charge_e": 0.19, "centre's_intrinsic_charge_e": 0.36, "atoms_Å": "Ge 0.000 0.000 0.000; H -1.367 -0.686 -0.189; H 0.347 0.981 1.230; H 0.544 0.229 -1.427; C 0.212 2.879 -0.076; O -0.500 1.849 0.574; H 1.286 2.663 -0.133; H -0.163 3.007 -1.097; H 0.078 3.810 0.478"}}, "rates": {"method": "Transition-state theory for this one path, with no tunnelling or recrossing. It's capped where the step or its reverse would outrun the collisions of hard spheres 5 Å across. It's the forward rate alone, in the high-pressure limit, so a small molecule at a reactor's pressure can be far slower, and a surface far faster. The rates aren't checked against measurements, and an error of 10 kJ/mol changes one 8-fold at 300 °C. The methods share their entropies, whose error can be tenfold too, and isn't in the spread.", "200 °C": {"log10_of_the_rate_per_s": {"ωB97M-V": -12.6, "PBE0-D3(BJ)": -11.5, "r²SCAN-D4": -10.4, "ωB97M(2)": -13.0, "CCSD(T)": -12.5}, "spread_across_methods_in_powers_of_ten": 2.6, "in_ωB97M-V": {"set_by": "the saddle", "ΔH_kJ_per_mol": 233, "log10_of_the_prefactor_of_exp(−ΔH/RT)_per_s": 13.1}}, "300 °C": {"log10_of_the_rate_per_s": {"ωB97M-V": -8.0, "PBE0-D3(BJ)": -7.1, "r²SCAN-D4": -6.2, "ωB97M(2)": -8.4, "CCSD(T)": -7.9}, "spread_across_methods_in_powers_of_ten": 2.1, "in_ωB97M-V": {"set_by": "the saddle", "ΔH_kJ_per_mol": 233, "log10_of_the_prefactor_of_exp(−ΔH/RT)_per_s": 13.2}}, "400 °C": {"log10_of_the_rate_per_s": {"ωB97M-V": -4.8, "PBE0-D3(BJ)": -4.0, "r²SCAN-D4": -3.3, "ωB97M(2)": -5.1, "CCSD(T)": -4.7}, "spread_across_methods_in_powers_of_ten": 1.8, "in_ωB97M-V": {"set_by": "the saddle", "ΔH_kJ_per_mol": 232, "log10_of_the_prefactor_of_exp(−ΔH/RT)_per_s": 13.2}}}, "species": [{"species": "GeH3(OMe)", "name": "methoxygermane", "formula": "CH6GeO", "spin": "singlet", "starts_relaxed": {"by the learned potential": 16, "by DFT, until clearly higher": 1}, "in_PBE0-D3(BJ)": {"bonds_to_the_centre": [{"ligand": "H", "count": 1, "distances_Å": {"Ge–H": 1.521}, "bond_order": 0.96, "relaxed_force_constant_N_per_m": 279, "ligand's_intrinsic_charge_e": -0.08}, {"ligand": "H", "count": 2, "distances_Å": {"Ge–H": 1.533}, "bond_order": 0.93, "relaxed_force_constant_N_per_m": 264, "ligand's_intrinsic_charge_e": -0.12}, {"ligand": "OMe", "count": 1, "distances_Å": {"Ge–O": 1.776}, "bond_order": 0.79, "relaxed_force_constant_N_per_m": 381, "ligand's_intrinsic_charge_e": -0.44}], "angles_degrees": {"H–Ge–H": [110, 112], "H–Ge–O": [105, 108, 109]}, "centre's_charge_e": {"intrinsic": 0.75, "Bader": 1.68}, "dipole_moment_D": 1.16, "highest_filled_level_eV": -7.77, "orbital_gap_eV": 7.54, "zero_point_energy_kJ_per_mol": 170.7, "entropy_at_298_K_J_per_mol_K": 308, "strongest_harmonic_infrared_bands_[cm⁻¹,km/mol]": [[666, 69], [850, 149], [1127, 154], [2130, 221], [2190, 98]], "atoms_Å": "Ge 0.000 0.000 0.000; H -1.181 -0.882 0.375; H 1.209 -0.237 0.912; H 0.412 -0.166 -1.467; C 0.330 2.701 -0.035; O -0.577 1.663 0.238; H 1.226 2.644 0.596; H 0.650 2.705 -1.085; H -0.170 3.650 0.170"}}, {"species": "GeH2", "name": "germylene", "formula": "H2Ge", "spin": "singlet", "spins_tried": ["singlet", "triplet"], "starts_relaxed": {"by the learned potential": 18, "by DFT, until clearly higher": 6}, "in_PBE0-D3(BJ)": {"bonds_to_the_centre": [{"ligand": "H", "count": 2, "distances_Å": {"Ge–H": 1.589}, "bond_order": 0.99, "relaxed_force_constant_N_per_m": 214, "ligand's_intrinsic_charge_e": -0.1}], "angles_degrees": {"H–Ge–H": [91]}, "centre's_charge_e": {"intrinsic": 0.2, "Bader": 0.81}, "dipole_moment_D": 0.24, "highest_filled_level_eV": -6.96, "orbital_gap_eV": 3.93, "zero_point_energy_kJ_per_mol": 28.4, "entropy_at_298_K_J_per_mol_K": 220, "strongest_harmonic_infrared_bands_[cm⁻¹,km/mol]": [[932, 56], [1906, 318], [1917, 357]], "atoms_Å": "Ge 0.000 0.000 0.000; H 1.074 0.072 -1.170; H 0.936 -0.985 0.825"}}, {"species": "MeOH", "name": "methanol", "formula": "CH4O", "smiles": "CO", "spin": "singlet"}], "run_times": ["search over shapes, conformers and spins, with the learned potential OrbMol-v2, 3 runs (3 to 9 atoms): 13 to 29 s each on 4 vCPUs (AMD EPYC).", "PBE0-D3(BJ) relaxations and vibrations, in the DFT code, 3 runs (3 to 9 atoms): 16 to 92 s each on 4 vCPUs (AMD EPYC).", "single points in four functionals, with PBE0's charges and bond orders, in the DFT code, 4 runs (3 to 9 atoms): 13 to 55 s each on 4 vCPUs (AMD EPYC).", "CCSD(T) in a triple-zeta basis, and MP2 in a quadruple-zeta one, in the DFT code, 2 runs (9 atoms): 23 to 27 s each on 8 vCPUs (AMD EPYC).", "CCSD(T) in a triple-zeta basis, and MP2 in a quadruple-zeta one, in the DFT code, 2 runs (3 to 6 atoms): 5 s each on 4 vCPUs (AMD EPYC).", "search for the saddle point, with the learned potential OrbMol-v2 (9 atoms): 93 s on 4 vCPUs (AMD EPYC).", "PBE0-D3(BJ) saddle search and vibrations, in the DFT code (9 atoms): 137 s on 4 vCPUs (AMD EPYC)."]}